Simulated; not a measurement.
{"material": "amorphous Mo₇₈Hf₂₂", "family": "amorphous metals", "design": {"base": "Mo", "second": "Hf", "second_percent": 22, "third": null, "third_percent": 0, "fourth": null, "fourth_percent": 0}, "nominal_atomic_percent": {"Hf": 22.0, "Mo": 78.0}, "method": "The learned potential PET-MAD-S 1.6 cooled 6 melts of about 100 atoms (starting temperature 2300 to 2800 K) at 18 to 170 K/ps, with its pressure corrected to DFT's, to 45% of their starting temperature, and then to 300 K in a few ps. r²SCAN then relaxed each glass's atoms and volume at 0 K. So fast a quench leaves more disorder than a real glass has, and the composition may really crystallise or unmix. VASP then calculated the cells in r²SCAN at one k-point, without spin. A cell counts as relaxed if no force is over 0.15 eV/Å. For the moduli, our DFT code relaxed the atoms of each cell further, to a tolerance of 0.01 eV/Å, in r²SCAN at one k-point, at VASP's volume and with spin treated as in VASP. In the cells that gave moduli, no atom moved by more than 0.03 Å. Our DFT code then relaxed the atoms again under each of six strains, at ±1%. A cell gives no moduli if an atom then moves by over 0.15 Å. The cells that stay elastic may be stiffer than the others. One k-point is coarse for a metal, so a finer mesh could move the moduli either way. The moduli are Voigt's averages, an upper bound. Neighbours are counted within the mean of their solid-angle shells, and their means are over the atoms. The mean bond length averages each kind of bond's median. The formation energy is from the elements' crystals and molecules, whose runs had their own cutoff and k-meshes, with no correction.", "check_against_measurements": {"summary": "Against measurements on amorphous metals, this method's mean error, and its root-mean-square error in a change, were: density 3% high and 9% (31 cases); Young's modulus 9% low and 17% (58 cases, and 2 with no value). Over amorphous materials of all sorts, they were 1% high and 2% for 50 bond lengths, and 1% high and 13% for 53 coordination numbers. No formation energy or thermal conductivity was compared. Magnetisations were compared almost only for alloys rich in Fe, Co and Ni. The spins start parallel, so a dilute alloy can keep a moment here and really be no ferromagnet, as Co₄₅Y₅₅ did, with 0.12 T. Moduli for which DFT relaxed the atoms under strain, as here, weren't compared with measurements. In those that were, a learned potential proposed how the atoms shift, which relaxes them less fully, and so gives stiffer values. So this record's method is probably further below measured moduli, on average, than that comparison shows.", "properties": {"density": {"bar": "missed, with an error in a change of 9%, against a bar of 5.5% and 80% for predicting no change", "least_change_taken_as_resolved": "10%"}, "Young's modulus": {"bar": "unchecked", "least_change_taken_as_resolved": "22%"}}}, "density_g_per_cm3": {"mean": 10.94, "standard_error": 0.009, "cells": 6}, "youngs_modulus_gpa": {"mean": 113.226, "standard_error": 4.978, "cells": 5}, "mean_coordination": {"mean": 12.847, "standard_error": 0.017, "cells": 6}, "mean_bond_length_angstrom": {"mean": 2.946, "standard_error": 0.002, "cells": 6}, "formation_energy_ev_per_atom": {"mean": 0.221, "standard_error": 0.009, "cells": 6}, "reuss_lower_bound_on_youngs_modulus_gpa": 107.831, "neighbours": {"Hf": {"Hf": {"number": 2.591, "median_distance_angstrom": 3.177}, "Mo": {"number": 11.341, "median_distance_angstrom": 3.032}}, "Mo": {"Hf": {"number": 3.199, "median_distance_angstrom": 3.032}, "Mo": {"number": 9.342, "median_distance_angstrom": 2.869}}}, "notes_on_the_results": {"remarks": ["1 of the 6 melts showed Bragg peaks at first, and ended amorphous only when cooled again, faster.", "Cell 4 gave no elastic constants. An atom moved by over 0.15 Å under a strain of 1%, which doesn't count as elastic."]}, "run_times": ["tight r²SCAN relaxation in our DFT code, 6 runs (100 atoms): 32 to 46 s each on 16 vCPUs (AMD EPYC).", "r²SCAN relaxations in our DFT code at a strain of each sign, 31 runs (100 atoms): 76 to 210 s each on 16 vCPUs (AMD EPYC, Intel Xeon)."]}